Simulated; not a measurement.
{"formula": "CuNiSeS", "space_group": "R3m", "property": "magnetic moments under pressure", "method": {"name": "r²SCAN, from cells of slightly less and more volume with the shape and atoms relaxed, at 0 K", "program": "dft", "known_error": "In our tests of r²SCAN on three strongly magnetic metals, the net moment's fall with pressure was within 12% of the measured one in two of them, but three times too small in YFe₂, and in 29 crystals whose d ln m/d ln V was 1 or more, another meta-GGA found no magnetic order in half, and typically differed by a factor of two in the rest."}, "notes": ["The remaining notes are on the crystal's structure and ground state.", "Without a U, r²SCAN can turn an insulating sulfide or selenide with moments into a metal, as r²SCAN did GaV₄S₈ in our tests, though most such metals had no gap in HSE06 either.", "r²SCAN can give a metal moments that are too large, or that the real one lacks, and can choose the wrong order."], "caution": "The crystal's structure or ground state is in some doubt; see the notes after the results.", "structure": {"cell": {"a": 3.722, "c": 18.178}, "sites": [["Cu", "3a", 0, 0, 0], ["Ni", "3a", 0, 0, 0.4863], ["Se", "3a", 0, 0, 0.8674], ["S", "3a", 0, 0, 0.3672]], "relaxed_in": "r²SCAN", "starting_structure": "a calculated one from the Alexandria database"}, "values": {"log_moment_slope_with_log_volume": 3.56, "hydrostatic_bulk_modulus_GPa": 76.8}, "ground_state": {"method": "r²SCAN", "program": "dft", "energy_above_hull_meV_per_atom": 65, "magnetic_order": "antiferromagnetic"}, "notes_on_the_results": {"notes": ["With 2% less and more volume (steps of 0.02 in ln V), and the shape and atoms relaxed, in the same magnetic order, the pressure changes by +1.61 and −1.46 GPa, which is a bulk modulus of 76.8 GPa. Each 1% of volume changes a by 0.36% and c by 0.27%.", "The integral of the spin density's size, which is 0.30 μB per atom, changes by −7.67% when squeezed and by +6.57% when stretched, so d ln m/d ln V is 3.56.", "The remaining notes are on the crystal's structure and ground state.", "In its magnetic order, a distortion strains the crystal by up to 0.4% and shifts atoms by up to 0.02 Å, which is averaged out in the structure that is given."]}, "run_times": {"this_property": ["r²SCAN relaxation in a fixed cell, 9 runs (8 atoms, 640 k-points, spin-polarised): from 46 s (2 steps) to 2.2 min (4 steps) on 16 vCPUs, summing to 11 min."]}}